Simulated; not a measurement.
{"series": "on hydroxylated monoclinic HfO₂(001), with 7.6 bridging OH per nm²: first a precursor of Si binds at O–H and loses Cl as HCl; and in this step the grafted group loses Cl as HCl to another O–H", "what_changes": "the rest of the precursor", "about": "These values are gathered from the members' own records, and the series may have further members that aren't given here. A pair of members is compared in the methods that have both. The methods disagree on it if two put it in opposite orders, each by more than any stated margin, and it's otherwise too close to tell if one is within that margin. Signs are counted likewise. A percentage is null where the mean size is within the margin. Agreement between methods doesn't show that they're right.", "quantities": [{"quantity": "the largest rise on the whole way from the reactants to the products, any desorption included, in eV", "methods_and_checks": ["Plane-wave PAW DFT on slabs in VASP 6.6.1, with no zero-point terms. A learned potential proposed the structures, r²SCAN+rVV10 converged them, and any other method is a single point on those. This sort of step missed our check against measurements. Against 4 measured apparent activation energies, of silanes with silica's OH and of water with Al–CH₃, with zero-point terms added, r²SCAN+rVV10 was off by 0.27 eV on average (31% of their mean size), and too low in 2. On the same structures the error was 0.26 eV (30%) in HSE06-D3(BJ), 0.28 eV (33%) in rev-vdW-DF2, 0.48 eV (56%) in RPBE. Of 5 differences over 0.3 eV between those cases, r²SCAN+rVV10 had the right sign in 3, and was off by 0.45 eV (55%) on average. One reference was measured in supercritical CO₂, and one is our slope through two measured rates. No barrier of a metal precursor, or on a nitride, was checked. As a rough test of energies, one molecule's ligand exchanges in r²SCAN+rVV10 released this share of a whole cycle's measured heat, which includes the film's condensation: 72% for Al₂O₃. These checks, and any counts of repeated searches, are from calculations in our DFT code, another code. On our DFT code's structures for 81 cases, VASP's barriers and energies differed from that code's by a mean 0.016 eV in r²SCAN+rVV10 (1.4% of their mean size), by 0.009 eV or less in HSE06-D3(BJ) and RPBE (under 1%), and by 0.031 eV in rev-vdW-DF2 (3%). In the 38 quickest of 64 cases that were repeated whole, r²SCAN+rVV10's values differed by a median 0.013 eV (1%). But three of those searches ended with another path or site, and had values up to fourfold, or 1.5 eV, apart. RPBE has no dispersion term, so can put a state that dispersion binds, as it does a large adsorbed molecule, far too high. The methods' agreement is therefore also counted without it."], "members": [{"member": "SiCl₄", "note": "Its own record lists a doubt.", "r²SCAN+rVV10": 1.11, "HSE06-D3(BJ)": 1.1, "rev-vdW-DF2": 0.93, "RPBE": 0.86}, {"member": "Si₂Cl₆", "note": "Its own record lists a doubt. Its largest rise ends at a product far above its lowest.", "r²SCAN+rVV10": 2.2, "HSE06-D3(BJ)": 2.22, "rev-vdW-DF2": 1.96, "RPBE": 1.37}], "agreement": {"margin": 0.03, "all methods but RPBE": {"on_each_member's_sign": {"agree": 2, "disagree": 0}, "on_each_pair's_order": {"agree": 1, "disagree": 0}}, "all methods": {"on_each_member's_sign": {"agree": 2, "disagree": 0}, "on_each_pair's_order": {"agree": 1, "disagree": 0}}, "HSE06-D3(BJ) against r²SCAN+rVV10": {"on_each_member's_sign": {"agree": 2, "disagree": 0}, "on_each_pair's_order": {"agree": 1, "disagree": 0}, "mean_difference": 0.005, "mean_absolute_difference_as_percent_of_the_mean_size": 0.9, "mean_absolute_difference_in_changes_between_members_as_percent_of_their_mean_size": 2.8}, "rev-vdW-DF2 against r²SCAN+rVV10": {"on_each_member's_sign": {"agree": 2, "disagree": 0}, "on_each_pair's_order": {"agree": 1, "disagree": 0}, "mean_difference": -0.21, "mean_absolute_difference_as_percent_of_the_mean_size": 12.7, "mean_absolute_difference_in_changes_between_members_as_percent_of_their_mean_size": 5.5}, "RPBE against r²SCAN+rVV10": {"on_each_member's_sign": {"agree": 2, "disagree": 0}, "on_each_pair's_order": {"agree": 1, "disagree": 0}, "mean_difference": -0.54, "mean_absolute_difference_as_percent_of_the_mean_size": 32.6, "mean_absolute_difference_in_changes_between_members_as_percent_of_their_mean_size": 53.2}}}, {"quantity": "the reaction energy, in eV", "methods_and_checks": ["Plane-wave PAW DFT on slabs in VASP 6.6.1, with no zero-point terms. A learned potential proposed the structures, r²SCAN+rVV10 converged them, and any other method is a single point on those. This sort of step missed our check against measurements. Against 4 measured apparent activation energies, of silanes with silica's OH and of water with Al–CH₃, with zero-point terms added, r²SCAN+rVV10 was off by 0.27 eV on average (31% of their mean size), and too low in 2. On the same structures the error was 0.26 eV (30%) in HSE06-D3(BJ), 0.28 eV (33%) in rev-vdW-DF2, 0.48 eV (56%) in RPBE. Of 5 differences over 0.3 eV between those cases, r²SCAN+rVV10 had the right sign in 3, and was off by 0.45 eV (55%) on average. One reference was measured in supercritical CO₂, and one is our slope through two measured rates. No barrier of a metal precursor, or on a nitride, was checked. As a rough test of energies, one molecule's ligand exchanges in r²SCAN+rVV10 released this share of a whole cycle's measured heat, which includes the film's condensation: 72% for Al₂O₃. These checks, and any counts of repeated searches, are from calculations in our DFT code, another code. On our DFT code's structures for 81 cases, VASP's barriers and energies differed from that code's by a mean 0.016 eV in r²SCAN+rVV10 (1.4% of their mean size), by 0.009 eV or less in HSE06-D3(BJ) and RPBE (under 1%), and by 0.031 eV in rev-vdW-DF2 (3%). In the 38 quickest of 64 cases that were repeated whole, r²SCAN+rVV10's values differed by a median 0.013 eV (1%). But three of those searches ended with another path or site, and had values up to fourfold, or 1.5 eV, apart. RPBE has no dispersion term, so can put a state that dispersion binds, as it does a large adsorbed molecule, far too high. The methods' agreement is therefore also counted without it."], "members": [{"member": "SiCl₄", "note": "Its own record lists a doubt.", "r²SCAN+rVV10": 0.38, "HSE06-D3(BJ)": 0.37, "rev-vdW-DF2": 0.35, "RPBE": -0.23}, {"member": "Si₂Cl₆", "note": "Its own record lists a doubt. Its largest rise ends at a product far above its lowest.", "r²SCAN+rVV10": 0.77, "HSE06-D3(BJ)": 0.74, "rev-vdW-DF2": 0.71, "RPBE": -0.17}], "agreement": {"margin": 0.03, "all methods but RPBE": {"on_each_member's_sign": {"agree": 2, "disagree": 0}, "on_each_pair's_order": {"agree": 1, "disagree": 0}}, "all methods": {"on_each_member's_sign": {"agree": 0, "disagree": 2}, "on_each_pair's_order": {"agree": 1, "disagree": 0}}, "HSE06-D3(BJ) against r²SCAN+rVV10": {"on_each_member's_sign": {"agree": 2, "disagree": 0}, "on_each_pair's_order": {"agree": 1, "disagree": 0}, "mean_difference": -0.02, "mean_absolute_difference_as_percent_of_the_mean_size": 3.5, "mean_absolute_difference_in_changes_between_members_as_percent_of_their_mean_size": 5.1}, "rev-vdW-DF2 against r²SCAN+rVV10": {"on_each_member's_sign": {"agree": 2, "disagree": 0}, "on_each_pair's_order": {"agree": 1, "disagree": 0}, "mean_difference": -0.045, "mean_absolute_difference_as_percent_of_the_mean_size": 7.8, "mean_absolute_difference_in_changes_between_members_as_percent_of_their_mean_size": 7.7}, "RPBE against r²SCAN+rVV10": {"on_each_member's_sign": {"agree": 0, "disagree": 2}, "on_each_pair's_order": {"agree": 1, "disagree": 0}, "mean_difference": -0.775, "mean_absolute_difference_as_percent_of_the_mean_size": 134.8, "mean_absolute_difference_in_changes_between_members_as_percent_of_their_mean_size": 84.6}}}]}